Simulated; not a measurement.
{"formula": "EuSe", "space_group": "Fm-3m", "property": "relaxed structure and ground state", "method": {"name": "vdW-DF3-opt2", "program": "VASP 6.6.1", "in_general": "The crystal is relaxed with density functional theory in VASP, a plane-wave PAW code, using vdW-DF3-opt2, a nonlocal van der Waals functional, with spin. DFT starts from a learned potential's guess (PET-MAD or PET-OMat) where that lies near the starting structure, and from the starting structure too where the guess goes far. A few collinear magnetic orders are tried wherever a moment survives, and the relaxation keeps the starting symmetry unless such an order lowers it. All this is at 0 K, for perfectly ordered crystals, without zero-point energy, spin–orbit coupling or a Hubbard U. VASP gives the energies, forces and stresses, and our own optimiser moves the atoms and the cell, with the stress corrected for the finite cutoff.", "caveats": ["The ground state's runs didn't search the filling of the open d or f shell, so a state of lower energy, perhaps with a gap, may have been missed."]}, "caution": "Some of these results are doubtful; see the notes after them.", "values": {"volume_Å3_per_atom": 27.4, "density_g_per_cm3": 7.0, "formation_energy_eV_per_atom": -2.102, "band_gap_eV": 0.0, "magnetic_order": "ferromagnetic", "net_spin_moment_μB_per_formula_unit": 6.96, "largest_atomic_spin_moment_μB": 6.75}, "structure": {"cell": {"a": 6.03}, "sites": [["Eu", "4a", 0, 0, 0], ["Se", "4b", 0.5, 0.5, 0.5]], "relaxed_in": "vdW-DF3-opt2", "starting_structure": "a measured one from the Crystallography Open Database", "before_relaxation": {"space_group": "Fm-3m", "cell": {"a": 6.191}, "sites": [["Eu", "4a", 0, 0, 0], ["Se", "4b", 0.5, 0.5, 0.5]]}}, "measured": ["Measured at an unlisted temperature: a = 6.191 Å (Wyckoff, Crystal Structures, volume 1, 1963; COD 9008634). The relaxed volume is 7.6% smaller."], "notes_on_the_results": {"notes": ["Relaxed EuSe: space group Fm-3m, 2 atoms in the primitive cell, 27.40 Å³ per atom, 7.00 g/cm³", "Neighbours: Eu has 6 Se at 3.01 Å [EuSe₆ octahedron]. Se has 6 Eu at 3.01 Å.", "Formation energy: −2.102 eV per atom, from bcc Eu (space group Im-3m, antiferromagnetic in vdW-DF3-opt2) and trigonal Se (space group P3_121).", "Magnetism: ferromagnetic, with a net moment of 6.96 μB per formula unit (μ₀M = 1.480 T). The pairs that Se bridges at over 140° are Eu–Se–Eu at 6.03 Å (180°). The moments within atomic spheres, whose radii are about 0.4 of each atom's shortest bond and so grow with it, are Eu 6.75, Se −0.06 μB.", "This is the lowest state found from five collinear starts. On the structure relaxed from parallel spins, rougher runs with fewer k-points give the states these energies in meV per Eu, by the share of Eu–Eu pairs that are opposed: parallel, 0; 1/4 at 4.26 Å and half at 6.02 Å, +10.3; 2/3 at 4.26 Å and none at 6.02 Å, +21; half at 4.26 Å and all at 6.02 Å, +25. With each relaxed and with the full k-points, the best other state of short period lies 21 meV per Eu higher. An order that turns over less often, as with two layers up and two down, or unevenly, as with one spin in four, lies closer to parallel spins, at +10.9 meV per Eu with the full k-points, but isn't counted as the best other state. The list leaves out further states, from +27 up.", "Band gap (vdW-DF3-opt2): none, as the valence and conduction bands overlap, by at least 0.43 eV. The density of states at the Fermi level, averaged over about 0.1 eV, is 0.51 per eV per atom. Its spin polarisation is 80%, in favour of the majority spin. It isn't a half-metal: the minority spin has a gap of 1.91 eV, but the Fermi level lies 0.29 eV above it. But vdW-DF3-opt2 puts europium's filled 4f states too high, which often closes a gap, and makes what is said of the two spins unreliable. The electrons here nearly fill whole bands, so the real crystal may well be a semiconductor."], "on_the_method": {"caveats": ["The density of states at the Fermi level, averaged over about 0.1 eV, is 0.51 per eV per atom. Its spin polarisation is 80%, in favour of the majority spin. It isn't a half-metal: the minority spin has a gap of 1.91 eV, but the Fermi level lies 0.29 eV above it. But vdW-DF3-opt2 puts europium's filled 4f states too high, which often closes a gap, and makes what is said of the two spins unreliable."]}}, "run_times": {"this_calculation": ["VASP, vdW-DF3-opt2 single point, 8 runs (spin-polarised): from 16 s (2 atoms, 5×5×5 k-mesh, light settings) to 5.3 min (8 atoms, 1,024 k-points) on 16 vCPUs (AMD EPYC), summing to 15 min.", "The learned potential PET-OMat, finite-difference Hessian to precondition DFT's relaxation, 4 runs: from 8 s to 10 s (both of those: 2 atoms) on 4 vCPUs (AMD EPYC), summing to 36 s.", "VASP, vdW-DF3-opt2 relaxation, 4 runs (spin-polarised, 3 steps): from 62 s (2 atoms, 1,024 k-points) to 9.7 min (4 atoms, 2,048 k-points) on 16 vCPUs (AMD EPYC), summing to 16 min.", "VASP, vdW-DF3-opt2 single point with band energies (2 atoms, 16×16×16 k-mesh, bands at 89 k-points, spin-polarised): 66 s on 16 vCPUs (AMD EPYC).", "Together these used 8.5 vCPU-hours."]}}